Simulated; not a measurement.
{"pair": "Nb–Cs", "atomic_numbers": [41, 55], "series": ["Short-range repulsion between Nb and another atom", "Short-range repulsion between Cs and another atom"], "about": "The energy of two neutral atoms as they're pushed together, over that of the separate atoms in the same method. It sets how an ion scatters and slows in plasma etching, sputtering and implantation. Each value is that of the lowest electronic state found with the nuclei at rest. A real collision can be too fast to stay in that state, and can eject electrons, and in a solid the neighbours change the last few eV.", "method": "All-electron calculations in PySCF, spin-unrestricted, with scalar relativity (spin-free X2C), Gaussian nuclei, density fitting and no spin–orbit coupling. The basis is Dyall's uncontracted all-electron triple-zeta one, to which we added even-tempered diffuse functions, and d and f functions in its gaps. It has no counterpoise correction. Of the functionals, r²SCAN is the main one, and only ωB97M-V has a term for dispersion.", "search": "At each distance r²SCAN searched the spins and the numbers of filled σ, π, δ and φ orbitals, in the like double-zeta basis, with real orbitals and the symmetry C2v. It moved one electron at a time, tried the neighbouring distances' configurations and orbitals, and tried opposite spins on the two atoms. The other methods ranked up to twelve of its configurations within 2 eV of its lowest, in that basis. Its own lowest few and each of theirs were then run in the triple-zeta basis, where each method gives its lowest. They all start from r²SCAN's orbitals, so they can miss a state that it puts higher or lacks, as where Hartree–Fock would part the two spins further, or slide into another of the same symmetry. No solution's stability was tested, so one may be a saddle point, and too high. For each free atom, up to eight within 2 eV were run in every method. A d-block atom was also run from every high-spin filling of its s and d orbitals, and of their hybrids. Under about 100 eV, Hartree–Fock then made a like search of its own for the pair, and gives the lower of its two results. MP2 and CCSD(T) weren't run on that search's states.", "correlated_methods": "CCSD(T) is unrestricted MP2 in the triple-zeta basis, plus the difference between CCSD(T) and MP2 in the double-zeta one, without its highest empty orbitals. For the pair it's the lowest over the configurations that are lowest in r²SCAN, ωB97M-V or MP2. A run with an amplitude over 0.6 has broken down, and isn't counted, for the pair or for an atom. CCSD(T) also needs the same Hartree–Fock determinant in both bases. So under 100 eV it isn't given where a jump in the difference between their MP2 correlation energies suggests otherwise, as at about 0.2% of points. MP2 and CCSD(T) correlate the outer 32 of the 96 electrons, and are given only at distances where a gap still lies between those and the rest. In MP2 tests of four heavy pairs that freeze shallow shells, that raised the repulsion by up to 4% at 20 to 110 eV, and by up to 16% at a few eV.", "formulas": "ZBL, Kr–C and Molière aren't calculations of this pair. They're the general screened Coulomb formulas that simulators of sputtering and implantation use, with the last two on Firsov's screening length, as in SDTrimSP's manual (Mutzke et al., report IPP 2019-02).", "numerical_checks": "A sample of 89 pairs was searched again, about twice as widely. Atoms with open d shells are the hardest to search, and there is one such atom in 39 of those pairs, and two in 14. Of the sample's 1845 distances, the second search was over 0.05 eV lower at 5 (at worst by 0.08 eV, for Mg–La at 2.2 Å, or 4% of its energy of 2.11 eV), and the first at 4 (at worst by 0.12 eV, for Br–Zr at 2 Å, or 7.1% of its energy of -1.67 eV). At 24 test geometries of 12 pairs, a much finer grid, exact integrals on the same density, and dropping fewer nearly dependent functions each moved r²SCAN's repulsion by at most 0.004 eV, and at most 0.7%.", "lab_check": "This sort of pair hasn't been checked against measurements, which we have only for pairs of noble gases. Pairs of noble gases missed our check against 26 curves of 14 pairs, which were fitted to the scattering of fast beams between 1954 and 1974, and mostly come from one review (Leonas, Sov. Phys. Usp. 15, 266 (1973)). At the middles of those curves, from 0.4 to 78 eV, r²SCAN's closest approach is off by a mean 5.4% (the mark was 5%, the signed mean is +3.7% and the worst 13%), CCSD(T)'s by 5.4% and the ZBL formula's by 9.7%. In its changes between pairs, of a mean 0.61 Å, r²SCAN is off by 21% (the mark was a third), with the right sign in 219 of the 222 over 0.1 Å.", "doubts": ["Some of these results are doubtful; see the notes after them."], "free_atoms_in_r²SCAN": {"Nb": {"spin": 5, "highest_filled_level_eV": -3.62}, "Cs": {"spin": 1, "highest_filled_level_eV": -2.32}}, "energies_eV": [{"distance_Å": 0.35, "r²SCAN": 8588.1, "LDA": 8563.1, "PBE0": 8583.0, "ωB97M-V": 8588.0, "Hartree–Fock": 8607.3, "MP2": 8599.0, "CCSD(T)": 8600.5, "ZBL": 8814.4, "Kr–C": 8205.0, "Molière": 9225.0}, {"distance_Å": 0.4, "r²SCAN": 5908.4, "LDA": 5887.4, "PBE0": 5905.3, "ωB97M-V": 5909.1, "Hartree–Fock": 5927.7, "MP2": 5918.7, "CCSD(T)": 5920.4, "ZBL": 6088.1, "Kr–C": 5633.5, "Molière": 6622.4}, {"distance_Å": 0.45, "r²SCAN": 4252.8, "LDA": 4235.1, "PBE0": 4250.5, "ωB97M-V": 4253.8, "Hartree–Fock": 4271.3, "MP2": 4263.1, "CCSD(T)": 4264.8, "ZBL": 4323.5, "Kr–C": 3971.0, "Molière": 4857.0}, {"distance_Å": 0.5, "r²SCAN": 3164.3, "LDA": 3149.5, "PBE0": 3162.8, "ωB97M-V": 3165.6, "Hartree–Fock": 3182.3, "MP2": 3173.9, "CCSD(T)": 3175.6, "ZBL": 3140.2, "Kr–C": 2860.8, "Molière": 3618.7}, {"distance_Å": 0.6, "r²SCAN": 1819.9, "LDA": 1807.2, "PBE0": 1818.5, "ωB97M-V": 1820.6, "Hartree–Fock": 1837.5, "MP2": 1825.9, "CCSD(T)": 1828.0, "ZBL": 1745.8, "Kr–C": 1564.2, "Molière": 2077.0}, {"distance_Å": 0.7, "r²SCAN": 1060.0, "LDA": 1049.9, "PBE0": 1059.2, "ωB97M-V": 1061.0, "Hartree–Fock": 1075.2, "MP2": 1063.7, "CCSD(T)": 1065.9, "ZBL": 1023.1, "Kr–C": 901.8, "Molière": 1229.5}, {"distance_Å": 0.8, "r²SCAN": 646.1, "LDA": 638.1, "PBE0": 645.9, "ωB97M-V": 647.2, "Hartree–Fock": 659.7, "MP2": 648.9, "CCSD(T)": 650.9, "ZBL": 623.4, "Kr–C": 540.4, "Molière": 743.7}, {"distance_Å": 0.9, "r²SCAN": 415.9, "LDA": 409.5, "PBE0": 416.1, "ωB97M-V": 417.1, "Hartree–Fock": 428.4, "MP2": 417.2, "CCSD(T)": 420.3, "ZBL": 391.8, "Kr–C": 333.1, "Molière": 457.1}, {"distance_Å": 1.0, "r²SCAN": 277.0, "LDA": 271.5, "PBE0": 277.2, "ωB97M-V": 277.8, "Hartree–Fock": 288.1, "MP2": 278.3, "CCSD(T)": 280.4, "ZBL": 252.7, "Kr–C": 209.6, "Molière": 284.5}, {"distance_Å": 1.1, "r²SCAN": 187.3, "LDA": 182.4, "PBE0": 187.3, "ωB97M-V": 187.9, "Hartree–Fock": 197.0, "MP2": 188.0, "CCSD(T)": 189.8, "ZBL": 166.7, "Kr–C": 134.0, "Molière": 178.9}, {"distance_Å": 1.2, "r²SCAN": 127.3, "LDA": 123.2, "PBE0": 127.3, "ωB97M-V": 127.9, "Hartree–Fock": 136.1, "MP2": 127.6, "CCSD(T)": 129.2, "ZBL": 112.1, "Kr–C": 86.67, "Molière": 113.4}, {"distance_Å": 1.3, "r²SCAN": 87.49, "LDA": 84.22, "PBE0": 87.49, "ωB97M-V": 88.13, "Hartree–Fock": 94.57, "MP2": 87.76, "CCSD(T)": 89.01, "ZBL": 76.84, "Kr–C": 56.6, "Molière": 72.4}, {"distance_Å": 1.4, "r²SCAN": 59.6, "LDA": 56.56, "PBE0": 59.36, "ωB97M-V": 59.79, "Hartree–Fock": 65.48, "MP2": 59.35, "CCSD(T)": 60.45, "ZBL": 53.54, "Kr–C": 37.24, "Molière": 46.49}, {"distance_Å": 1.5, "r²SCAN": 40.21, "LDA": 37.58, "PBE0": 39.99, "ωB97M-V": 40.32, "Hartree–Fock": 45.39, "MP2": 39.8, "CCSD(T)": 40.8, "ZBL": 37.87, "Kr–C": 24.65, "Molière": 30.01}, {"distance_Å": 1.6, "r²SCAN": 27.11, "LDA": 24.79, "PBE0": 26.9, "ωB97M-V": 27.16, "Hartree–Fock": 31.75, "MP2": 26.59, "CCSD(T)": 27.5, "ZBL": 27.16, "Kr–C": 16.4, "Molière": 19.46}, {"distance_Å": 1.8, "r²SCAN": 12.06, "LDA": 10.22, "PBE0": 11.91, "ωB97M-V": 12.02, "Hartree–Fock": 15.88, "MP2": 11.48, "CCSD(T)": 12.19, "ZBL": 14.47, "Kr–C": 7.352, "Molière": 8.273}, {"distance_Å": 2.0, "r²SCAN": 5.06, "LDA": 3.572, "PBE0": 4.966, "ωB97M-V": 4.943, "Hartree–Fock": 7.926, "MP2": 4.881, "CCSD(T)": 5.087, "ZBL": 8.02, "Kr–C": 3.339, "Molière": 3.561}, {"distance_Å": 2.2, "r²SCAN": 1.793, "LDA": 0.735, "PBE0": 1.915, "ωB97M-V": 1.757, "Hartree–Fock": 3.97, "MP2": 1.881, "CCSD(T)": 1.876, "ZBL": 4.581, "Kr–C": 1.532, "Molière": 1.549}, {"distance_Å": 2.4, "r²SCAN": 0.109, "LDA": -0.535, "PBE0": 0.302, "ωB97M-V": 0.414, "Hartree–Fock": 2.118, "MP2": 0.334, "CCSD(T)": 0.5, "ZBL": 2.677, "Kr–C": 0.709, "Molière": 0.679}, {"distance_Å": 2.6, "r²SCAN": -0.633, "LDA": -1.156, "PBE0": -0.402, "ωB97M-V": -0.166, "Hartree–Fock": 1.252, "MP2": -0.308, "CCSD(T)": -0.153, "ZBL": 1.591, "Kr–C": 0.33, "Molière": 0.3}, {"distance_Å": 2.8, "r²SCAN": -0.938, "LDA": -1.372, "PBE0": -0.686, "ωB97M-V": -0.561, "Hartree–Fock": 0.818, "MP2": -0.546, "CCSD(T)": -0.543, "ZBL": 0.959, "Kr–C": 0.155, "Molière": 0.133}], "closest_approach": {"about": "The turning point of a head-on collision with that energy in the centre-of-mass frame, by interpolating each method's energies.", "values": [{"energy_eV": 1, "distance_Å": {"r²SCAN": 2.276, "LDA": 2.172, "PBE0": 2.295, "ωB97M-V": 2.292, "Hartree–Fock": 2.7, "MP2": 2.294, "CCSD(T)": 2.308, "ZBL": 2.783, "Kr–C": 2.311, "Molière": 2.306}, "formulas'_errors_in_%_of_r²SCAN's_distance": {"ZBL": 22.3, "Kr–C": 1.5, "Molière": 1.3}, "of_the_methods_but_Hartree–Fock": {"spread_in_%_of_r²SCAN's_distance": 6.0, "against_ZBL": "all stop the atoms closer together"}}, {"energy_eV": 3, "distance_Å": {"r²SCAN": 2.109, "LDA": 2.029, "PBE0": 2.112, "ωB97M-V": 2.101, "Hartree–Fock": 2.286, "MP2": 2.108, "CCSD(T)": 2.11, "ZBL": 2.357, "Kr–C": 2.027, "Molière": 2.041}, "formulas'_errors_in_%_of_r²SCAN's_distance": {"ZBL": 11.7, "Kr–C": -3.9, "Molière": -3.2}, "of_the_methods_but_Hartree–Fock": {"spread_in_%_of_r²SCAN's_distance": 3.9, "against_ZBL": "all stop the atoms closer together"}}, {"energy_eV": 10, "distance_Å": {"r²SCAN": 1.845, "LDA": 1.805, "PBE0": 1.841, "ωB97M-V": 1.843, "Hartree–Fock": 1.933, "MP2": 1.833, "CCSD(T)": 1.847, "ZBL": 1.924, "Kr–C": 1.723, "Molière": 1.755}, "formulas'_errors_in_%_of_r²SCAN's_distance": {"ZBL": 4.3, "Kr–C": -6.6, "Molière": -4.8}, "of_the_methods_but_Hartree–Fock": {"spread_in_%_of_r²SCAN's_distance": 2.3, "against_ZBL": "all stop the atoms closer together"}}, {"energy_eV": 30, "distance_Å": {"r²SCAN": 1.574, "LDA": 1.555, "PBE0": 1.573, "ωB97M-V": 1.575, "Hartree–Fock": 1.616, "MP2": 1.57, "CCSD(T)": 1.578, "ZBL": 1.57, "Kr–C": 1.452, "Molière": 1.5}, "formulas'_errors_in_%_of_r²SCAN's_distance": {"ZBL": -0.3, "Kr–C": -7.8, "Molière": -4.7}, "of_the_methods_but_Hartree–Fock": {"spread_in_%_of_r²SCAN's_distance": 1.5, "against_ZBL": "they disagree on the sign"}}, {"energy_eV": 100, "distance_Å": {"r²SCAN": 1.264, "LDA": 1.255, "PBE0": 1.265, "ωB97M-V": 1.266, "Hartree–Fock": 1.285, "MP2": 1.265, "CCSD(T)": 1.269, "ZBL": 1.23, "Kr–C": 1.167, "Molière": 1.228}, "formulas'_errors_in_%_of_r²SCAN's_distance": {"ZBL": -2.7, "Kr–C": -7.7, "Molière": -2.9}, "of_the_methods_but_Hartree–Fock": {"spread_in_%_of_r²SCAN's_distance": 1.1, "against_ZBL": "all stop the atoms farther apart"}}, {"energy_eV": 300, "distance_Å": {"r²SCAN": 0.98, "LDA": 0.975, "PBE0": 0.98, "ωB97M-V": 0.981, "Hartree–Fock": 0.99, "MP2": 0.981, "CCSD(T)": 0.983, "ZBL": 0.96, "Kr–C": 0.922, "Molière": 0.989}, "formulas'_errors_in_%_of_r²SCAN's_distance": {"ZBL": -2.0, "Kr–C": -5.9, "Molière": 0.9}, "of_the_methods_but_Hartree–Fock": {"spread_in_%_of_r²SCAN's_distance": 0.8, "against_ZBL": "all stop the atoms farther apart"}}, {"energy_eV": 1000, "distance_Å": {"r²SCAN": 0.711, "LDA": 0.709, "PBE0": 0.711, "ωB97M-V": 0.712, "Hartree–Fock": 0.714, "MP2": 0.712, "CCSD(T)": 0.712, "ZBL": 0.704, "Kr–C": 0.681, "Molière": 0.741}, "formulas'_errors_in_%_of_r²SCAN's_distance": {"ZBL": -1.0, "Kr–C": -4.3, "Molière": 4.1}, "of_the_methods_but_Hartree–Fock": {"spread_in_%_of_r²SCAN's_distance": 0.4, "against_ZBL": "all stop the atoms farther apart"}}, {"energy_eV": 3000, "distance_Å": {"r²SCAN": 0.509, "LDA": 0.508, "PBE0": 0.509, "ωB97M-V": 0.509, "Hartree–Fock": 0.51, "MP2": 0.51, "CCSD(T)": 0.51, "ZBL": 0.507, "Kr–C": 0.4926, "Molière": 0.533}, "formulas'_errors_in_%_of_r²SCAN's_distance": {"ZBL": -0.4, "Kr–C": -3.3, "Molière": 4.7}, "of_the_methods_but_Hartree–Fock": {"spread_in_%_of_r²SCAN's_distance": 0.3, "against_ZBL": "all stop the atoms farther apart"}}]}, "momentum_transfer_cross_section": {"about": "The classical scattering integral of 1 − cos θ over the impact area, at that energy in the centre-of-mass frame, by our own quadrature. A calculated curve counts only where it's positive, so the pair's attraction is left out. The nuclear stopping is the energy that the moving atom loses to one at rest, integrated over the impact area, and so is that area times half its loss in a head-on collision. It's for the elements' mean masses, and leaves out electronic stopping.", "values": [{"energy_eV": 100, "area_Å²": {"r²SCAN": 5.8, "LDA": 5.71, "PBE0": 5.79, "ωB97M-V": 5.81, "MP2": 5.79, "CCSD(T)": 5.83, "ZBL": 5.49, "Kr–C": 4.88, "Molière": 5.34}, "formulas'_errors_in_%_of_r²SCAN's_area": {"ZBL": -5.3, "Kr–C": -15.7, "Molière": -7.9}, "nuclear_stopping": {"Nb on Cs": {"energy_in_the_laboratory_eV": 170, "eV_Å²": {"r²SCAN": 477.0, "ZBL": 452.0}}, "Cs on Nb": {"energy_in_the_laboratory_eV": 243, "eV_Å²": {"r²SCAN": 682.0, "ZBL": 646.0}}}}, {"energy_eV": 300, "area_Å²": {"r²SCAN": 3.62, "LDA": 3.58, "PBE0": 3.62, "ωB97M-V": 3.63, "MP2": 3.63, "CCSD(T)": 3.65, "ZBL": 3.42, "Kr–C": 3.14, "Molière": 3.55}, "formulas'_errors_in_%_of_r²SCAN's_area": {"ZBL": -5.7, "Kr–C": -13.4, "Molière": -1.9}, "nuclear_stopping": {"Nb on Cs": {"energy_in_the_laboratory_eV": 510, "eV_Å²": {"r²SCAN": 894.0, "ZBL": 843.0}}, "Cs on Nb": {"energy_in_the_laboratory_eV": 729, "eV_Å²": {"r²SCAN": 1280.0, "ZBL": 1210.0}}}}, {"energy_eV": 1000, "area_Å²": {"r²SCAN": 1.95, "LDA": 1.94, "PBE0": 1.95, "ωB97M-V": 1.95, "MP2": 1.96, "CCSD(T)": 1.96, "ZBL": 1.9, "Kr–C": 1.77, "Molière": 2.08}, "formulas'_errors_in_%_of_r²SCAN's_area": {"ZBL": -2.6, "Kr–C": -9.2, "Molière": 6.7}, "nuclear_stopping": {"Nb on Cs": {"energy_in_the_laboratory_eV": 1699, "eV_Å²": {"r²SCAN": 1600.0, "ZBL": 1560.0}}, "Cs on Nb": {"energy_in_the_laboratory_eV": 2431, "eV_Å²": {"r²SCAN": 2300.0, "ZBL": 2240.0}}}}, {"energy_eV": 3000, "area_Å²": {"r²SCAN": 1.05, "LDA": 1.04, "PBE0": 1.05, "ωB97M-V": 1.05, "MP2": 1.05, "CCSD(T)": 1.05, "ZBL": 1.03, "Kr–C": 0.964, "Molière": 1.14}, "formulas'_errors_in_%_of_r²SCAN's_area": {"ZBL": -2.0, "Kr–C": -7.9, "Molière": 9.1}, "nuclear_stopping": {"Nb on Cs": {"energy_in_the_laboratory_eV": 5097, "eV_Å²": {"r²SCAN": 2580.0, "ZBL": 2530.0}}, "Cs on Nb": {"energy_in_the_laboratory_eV": 7292, "eV_Å²": {"r²SCAN": 3700.0, "ZBL": 3620.0}}}}]}, "electronic_states": {"about": "In r²SCAN. The screening is the energy as a share of the bare nuclei's repulsion. The spin is the excess of electrons with one spin over those with the other, or 2S. Where S² is well over S(S + 1), the determinant mixes several spin states, and its spin needn't be the true ground state's. Other methods' spins are given where their lowest configuration's differs. A dipole is positive if the second atom's end is. The next configuration's energy is over the lowest's, and is given only where one that was run lies within 1 eV. It has to differ in its numbers of σ, π, δ or φ electrons, or of doubly filled orbitals.", "values": [{"distance_Å": 0.35, "screening": 0.0926, "electrons": "36 σ, 40 π, 16 δ, 4 φ", "spin": 0, "S²": 0.0, "highest_filled_level_eV": -4.89, "dipole_D": -3.95, "starts_tried": 9}, {"distance_Å": 0.4, "screening": 0.0728, "electrons": "36 σ, 40 π, 16 δ, 4 φ", "spin": 0, "S²": 0.0, "highest_filled_level_eV": -4.53, "dipole_D": -4.63, "spin_in_other_methods": {"Hartree–Fock": 2}, "next_configuration_eV": 0.19, "starts_tried": 19}, {"distance_Å": 0.45, "screening": 0.0589, "electrons": "36 σ, 38 π, 18 δ, 4 φ", "spin": 4, "S²": 6.01, "highest_filled_level_eV": -3.78, "dipole_D": -3.39, "starts_tried": 21}, {"distance_Å": 0.5, "screening": 0.0487, "electrons": "36 σ, 38 π, 19 δ, 3 φ", "spin": 4, "S²": 6.01, "highest_filled_level_eV": -4.18, "dipole_D": -2.77, "next_configuration_eV": 0.67, "starts_tried": 33}, {"distance_Å": 0.6, "screening": 0.0336, "electrons": "36 σ, 40 π, 20 δ", "spin": 0, "S²": 0.0, "highest_filled_level_eV": -2.89, "dipole_D": -2.36, "spin_in_other_methods": {"Hartree–Fock": 2}, "next_configuration_eV": 0.45, "starts_tried": 23}, {"distance_Å": 0.7, "screening": 0.0229, "electrons": "38 σ, 41 π, 17 δ", "spin": 2, "S²": 2.05, "highest_filled_level_eV": -3.13, "dipole_D": -0.36, "next_configuration_eV": 0.5, "starts_tried": 23}, {"distance_Å": 0.8, "screening": 0.0159, "electrons": "38 σ, 42 π, 16 δ", "spin": 2, "S²": 2.01, "highest_filled_level_eV": -3.77, "dipole_D": 2.39, "starts_tried": 23}, {"distance_Å": 0.9, "screening": 0.0115, "electrons": "37 σ, 43 π, 16 δ", "spin": 2, "S²": 2.01, "highest_filled_level_eV": -3.2, "dipole_D": 3.31, "spin_in_other_methods": {"MP2": 0}, "next_configuration_eV": 0.46, "starts_tried": 17}, {"distance_Å": 1.0, "screening": 0.00853, "electrons": "37 σ, 43 π, 16 δ", "spin": 2, "S²": 2.01, "highest_filled_level_eV": -3.71, "dipole_D": 3.46, "spin_in_other_methods": {"LDA": 0, "MP2": 0}, "next_configuration_eV": 0.3, "starts_tried": 17}, {"distance_Å": 1.1, "screening": 0.00634, "electrons": "38 σ, 42 π, 16 δ", "spin": 2, "S²": 2.01, "highest_filled_level_eV": -3.91, "dipole_D": 2.71, "next_configuration_eV": 0.13, "starts_tried": 21}, {"distance_Å": 1.2, "screening": 0.00471, "electrons": "38 σ, 42 π, 16 δ", "spin": 2, "S²": 2.02, "highest_filled_level_eV": -4.46, "dipole_D": 1.72, "next_configuration_eV": 0.87, "starts_tried": 22}, {"distance_Å": 1.3, "screening": 0.0035, "electrons": "39 σ, 42 π, 15 δ", "spin": 4, "S²": 6.01, "highest_filled_level_eV": -4.5, "dipole_D": 0.65, "next_configuration_eV": 0.69, "starts_tried": 18}, {"distance_Å": 1.4, "screening": 0.00257, "electrons": "40 σ, 42 π, 14 δ", "spin": 4, "S²": 6.01, "highest_filled_level_eV": -4.28, "dipole_D": 0.02, "next_configuration_eV": 0.48, "starts_tried": 25}, {"distance_Å": 1.5, "screening": 0.00186, "electrons": "40 σ, 42 π, 14 δ", "spin": 4, "S²": 6.01, "highest_filled_level_eV": -4.13, "dipole_D": 0.07, "next_configuration_eV": 1.0, "starts_tried": 23}, {"distance_Å": 1.6, "screening": 0.00134, "electrons": "40 σ, 42 π, 14 δ", "spin": 4, "S²": 6.02, "highest_filled_level_eV": -3.85, "dipole_D": 0.22, "starts_tried": 23}, {"distance_Å": 1.8, "screening": 0.000668, "electrons": "40 σ, 42 π, 14 δ", "spin": 4, "S²": 6.03, "highest_filled_level_eV": -3.32, "dipole_D": 0.83, "next_configuration_eV": 0.98, "starts_tried": 17}, {"distance_Å": 2.0, "screening": 0.000312, "electrons": "40 σ, 42 π, 14 δ", "spin": 4, "S²": 6.04, "highest_filled_level_eV": -2.93, "dipole_D": 1.86, "spin_in_other_methods": {"Hartree–Fock": 6}, "next_configuration_eV": 0.4, "starts_tried": 19}, {"distance_Å": 2.2, "screening": 0.000121, "electrons": "40 σ, 42 π, 14 δ", "spin": 6, "S²": 12.01, "highest_filled_level_eV": -2.53, "dipole_D": 5.84, "spin_in_other_methods": {"LDA": 4, "PBE0": 4, "ωB97M-V": 4, "CCSD(T)": 4}, "next_configuration_eV": 0.18, "starts_tried": 20}, {"distance_Å": 2.4, "screening": 8.04e-06, "electrons": "40 σ, 42 π, 14 δ", "spin": 6, "S²": 12.0, "highest_filled_level_eV": -2.65, "dipole_D": 5.78, "spin_in_other_methods": {"ωB97M-V": 4, "CCSD(T)": 4}, "next_configuration_eV": 0.61, "starts_tried": 17}, {"distance_Å": 2.6, "screening": -5.07e-05, "electrons": "40 σ, 42 π, 14 δ", "spin": 6, "S²": 12.0, "highest_filled_level_eV": -2.71, "dipole_D": 5.8, "next_configuration_eV": 0.8, "starts_tried": 17}, {"distance_Å": 2.8, "screening": -8.09e-05, "electrons": "40 σ, 42 π, 14 δ", "spin": 6, "S²": 12.0, "highest_filled_level_eV": -2.47, "dipole_D": 5.99, "spin_in_other_methods": {"ωB97M-V": 4, "CCSD(T)": 4}, "next_configuration_eV": 0.67, "starts_tried": 17}]}, "convergence_with_the_basis": [{"distance_Å": 0.5, "r²SCAN_eV": {"double_zeta": 3199.9, "triple_zeta": 3164.3, "quadruple_zeta": 3148.7}, "triple_over_quadruple_in_%": 0.5}, {"distance_Å": 1.0, "r²SCAN_eV": {"double_zeta": 281.5, "triple_zeta": 277.0, "quadruple_zeta": 275.1}, "triple_over_quadruple_in_%": 0.7}, {"distance_Å": 1.6, "r²SCAN_eV": {"double_zeta": 27.47, "triple_zeta": 27.11, "quadruple_zeta": 26.92}, "triple_over_quadruple_in_%": 0.7}, {"distance_Å": 2.2, "r²SCAN_eV": {"double_zeta": 1.897, "triple_zeta": 1.793, "quadruple_zeta": 1.77}, "triple_over_quadruple_in_%": 1.3}], "against_VASP": {"about": "How close VASP's PAW files can come. These are other runs than those above: r²SCAN without spin and with Fermi smearing of 0.3 eV, for the pair and its atoms, so that both codes treat spin and occupations alike. The values are free energies. VASP had its PBE-made files, a cubic box of 11 Å and the stated cutoff. Its error is against PySCF with all electrons, and includes those of its frozen cores, its overlapping spheres, its cutoff and its box, and that of PySCF's basis. The box's reached 3.5% in tests with Cs, at 3 eV. VASP's error is given as a percentage only where the all-electron repulsion is over 3 eV. A null is a run that didn't converge or finish, as VASP's may not where its spheres overlap far.", "values": [{"distance_Å": 1.0, "all_electrons_eV": 274.9, "VASP_eV": {"Nb_pv and Cs_sv at 400 eV": 246.3, "Nb_sv and Cs_sv at 400 eV": 284.5, "Nb_sv_GW and Cs_sv_GW at 900 eV": 288.2}, "error_in_%": {"Nb_pv and Cs_sv at 400 eV": -10.4, "Nb_sv and Cs_sv at 400 eV": 3.5, "Nb_sv_GW and Cs_sv_GW at 900 eV": 4.8}}, {"distance_Å": 1.1, "all_electrons_eV": 185.2, "VASP_eV": {"Nb_pv and Cs_sv at 400 eV": 176.7, "Nb_sv and Cs_sv at 400 eV": 197.4, "Nb_sv_GW and Cs_sv_GW at 900 eV": 203.5}, "error_in_%": {"Nb_pv and Cs_sv at 400 eV": -4.6, "Nb_sv and Cs_sv at 400 eV": 6.6, "Nb_sv_GW and Cs_sv_GW at 900 eV": 9.9}}, {"distance_Å": 1.2, "all_electrons_eV": 125.5, "VASP_eV": {"Nb_pv and Cs_sv at 400 eV": 127.2, "Nb_sv and Cs_sv at 400 eV": 136.8, "Nb_sv_GW and Cs_sv_GW at 900 eV": 144.0}, "error_in_%": {"Nb_pv and Cs_sv at 400 eV": 1.3, "Nb_sv and Cs_sv at 400 eV": 9.0, "Nb_sv_GW and Cs_sv_GW at 900 eV": 14.8}}, {"distance_Å": 1.3, "all_electrons_eV": 85.89, "VASP_eV": {"Nb_pv and Cs_sv at 400 eV": 90.88, "Nb_sv and Cs_sv at 400 eV": 94.12, "Nb_sv_GW and Cs_sv_GW at 900 eV": 100.4}, "error_in_%": {"Nb_pv and Cs_sv at 400 eV": 5.8, "Nb_sv and Cs_sv at 400 eV": 9.6, "Nb_sv_GW and Cs_sv_GW at 900 eV": 16.9}}, {"distance_Å": 1.4, "all_electrons_eV": 58.01, "VASP_eV": {"Nb_pv and Cs_sv at 400 eV": 64.19, "Nb_sv and Cs_sv at 400 eV": 64.27, "Nb_sv_GW and Cs_sv_GW at 900 eV": 68.41}, "error_in_%": {"Nb_pv and Cs_sv at 400 eV": 10.6, "Nb_sv and Cs_sv at 400 eV": 10.8, "Nb_sv_GW and Cs_sv_GW at 900 eV": 17.9}}, {"distance_Å": 1.5, "all_electrons_eV": 38.99, "VASP_eV": {"Nb_pv and Cs_sv at 400 eV": 44.69, "Nb_sv and Cs_sv at 400 eV": 43.46, "Nb_sv_GW and Cs_sv_GW at 900 eV": 45.34}, "error_in_%": {"Nb_pv and Cs_sv at 400 eV": 14.6, "Nb_sv and Cs_sv at 400 eV": 11.5, "Nb_sv_GW and Cs_sv_GW at 900 eV": 16.3}}, {"distance_Å": 1.6, "all_electrons_eV": 26.02, "VASP_eV": {"Nb_pv and Cs_sv at 400 eV": 30.53, "Nb_sv and Cs_sv at 400 eV": 29.0, "Nb_sv_GW and Cs_sv_GW at 900 eV": 29.25}, "error_in_%": {"Nb_pv and Cs_sv at 400 eV": 17.3, "Nb_sv and Cs_sv at 400 eV": 11.5, "Nb_sv_GW and Cs_sv_GW at 900 eV": 12.4}}, {"distance_Å": 1.8, "all_electrons_eV": 11.03, "VASP_eV": {"Nb_pv and Cs_sv at 400 eV": 13.29, "Nb_sv and Cs_sv at 400 eV": 12.31, "Nb_sv_GW and Cs_sv_GW at 900 eV": 11.6}, "error_in_%": {"Nb_pv and Cs_sv at 400 eV": 20.6, "Nb_sv and Cs_sv at 400 eV": 11.7, "Nb_sv_GW and Cs_sv_GW at 900 eV": 5.2}}, {"distance_Å": 2.0, "all_electrons_eV": 4.019, "VASP_eV": {"Nb_pv and Cs_sv at 400 eV": 5.113, "Nb_sv and Cs_sv at 400 eV": 4.685, "Nb_sv_GW and Cs_sv_GW at 900 eV": 4.264}, "error_in_%": {"Nb_pv and Cs_sv at 400 eV": 27.2, "Nb_sv and Cs_sv at 400 eV": 16.6, "Nb_sv_GW and Cs_sv_GW at 900 eV": 6.1}}, {"distance_Å": 2.2, "all_electrons_eV": 0.909, "VASP_eV": {"Nb_pv and Cs_sv at 400 eV": 1.483, "Nb_sv and Cs_sv at 400 eV": 1.298, "Nb_sv_GW and Cs_sv_GW at 900 eV": 1.062}}, {"distance_Å": 2.4, "all_electrons_eV": -0.349, "VASP_eV": {"Nb_pv and Cs_sv at 400 eV": -0.016, "Nb_sv and Cs_sv at 400 eV": -0.105, "Nb_sv_GW and Cs_sv_GW at 900 eV": -0.244}}]}, "notes_on_the_results": {"doubts": ["At 2, 2.2, 2.4, 2.8 Å a coupled-cluster amplitude is over 0.25, so one determinant describes the pair poorly, and MP2 and CCSD(T) are less sure there."]}, "run_times": ["a free atom's levels in PySCF, in r²SCAN and then Hartree–Fock, to choose its frozen core, 2 runs (1 atoms): 6 to 13 s each on 16 vCPUs (AMD EPYC).", "all-electron runs of a free atom in PySCF: a search of its configurations in r²SCAN, and then LDA, PBE0, ωB97M-V, Hartree–Fock, MP2 and CCSD(T), 2 runs (1 atoms): 116 to 170 s each on 16 vCPUs (AMD EPYC).", "all-electron runs of the pair at each distance in PySCF: a search of its configurations in r²SCAN, and then LDA, PBE0, ωB97M-V, Hartree–Fock, MP2 and CCSD(T) (2 atoms): 14,154 s on 32 vCPUs (Intel Xeon).", "a search of the pair's configurations, in all-electron Hartree–Fock in PySCF (2 atoms): 4,242 s on 16 vCPUs (Intel Xeon).", "all-electron runs of a free atom in PySCF, from each high-spin filling of its s and d orbitals: r²SCAN, LDA, PBE0, ωB97M-V, Hartree–Fock, MP2 and CCSD(T) (1 atoms): 182 s on 16 vCPUs (AMD EPYC).", "all-electron r²SCAN single points without spin in PySCF, of the pair and its atoms (2 atoms): 217 s on 16 vCPUs (AMD EPYC)."]}